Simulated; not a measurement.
{"formula": "Sr5Cr3O12Cl", "space_group": "P6_3", "property": "band gap", "method": {"name": "HSE06, without phonons or spin–orbit coupling", "program": "dft", "known_error": "In our tests on 44 magnetic insulators of 3d metals, HSE06 missed the measured gap, mostly an edge of absorption, by 0.7 eV on average, and was usually too wide."}, "notes": ["The least direct gap is taken within one spin.", "HSE06 can hold up moments and open a false gap in a compound that is really a metal, as many with one d electron or a mixed valence are.", "The remaining notes are on the crystal's structure and ground state.", "r²SCAN+U can choose the wrong magnetic order, or give one to a crystal that really has none."], "caution": "The crystal's structure or ground state is in some doubt; see the notes after the results.", "structure": {"cell": {"a": 10.128, "c": 7.32}, "sites": [["Sr", "2b", "1/3", "2/3", 0.0023], ["Sr", "2b", "1/3", "2/3", 0.5], ["Sr", "6c", 0.0032, 0.2537, 0.2502], ["Cr", "6c", 0.0324, 0.4058, 0.7489], ["Cl", "2a", 0, 0, 0.0066], ["O", "6c", 0.094, 0.3527, 0.9349], ["O", "6c", 0.0985, 0.3588, 0.5626], ["O", "6c", 0.1297, 0.6001, 0.7516], ["O", "6c", 0.1612, 0.6821, 0.2508]], "relaxed_in": "r²SCAN+U (U = 1 eV on Cr)", "starting_structure": "a measured one from the Crystallography Open Database"}, "values": {"band_gap_eV": 2.29, "gap_type": "indirect, but nearly direct", "valence_top_at": "K", "conduction_bottom_at": "Γ", "least_direct_gap_eV": 2.3, "least_direct_gap_at": "Γ", "sizes_of_the_largest_moments_within_atomic_spheres_μB": {"Cr": 0.78}}, "ground_state": {"method": "r²SCAN+U", "program": "dft", "energy_above_hull_meV_per_atom": 0, "band_gap_eV": 0.52, "magnetic_order": "ferromagnetic", "kind_of_order_is_decided_in_this_method": false}, "notes_on_the_results": {"notes": ["Both edges belong to the majority spin.", "The remaining notes are on the crystal's structure and ground state.", "The magnetic order is undecided, since the lowest states are too close to rank with confidence."]}, "run_times": {"this_property": ["HSE06 single point with band energies (42 atoms, 12 k-points, bands at 4 k-points, spin-polarised): 74 s on 32 vCPUs (AMD EPYC)."]}}